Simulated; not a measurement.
{"formula": "K2LiAlP2", "space_group": "Ibam", "property": "surface energy and band edges", "of": {"face": "(0 1 1)", "termination": "P, with K at 0.48 Å beneath it as cut"}, "method": {"name": "r²SCAN on a slab, with HSE06 for the band edges that are marked so", "program": "dft", "known_error": "In our tests on ten faces, ionisation energies were on average 0.4 eV off in HSE06 and 0.8 in r²SCAN, and up to 1.1 and 1.7 too low (MgO), and seven faces' affinities 0.3 and 0.4 eV off on average, and up to 0.9 and 1.2; the surface energy is untested."}, "notes": ["The band edges are the crystal's own, and leave out the face's states in the gap.", "The cut breaks 8.2 K–P (3.31 Å), 4.1 Al–P (2.42 Å) and 4.1 Li–P (2.64 Å) bonds per nm², for the two new faces together.", "The slab is bare and stoichiometric. A learned potential (PET-OMat) chose its cut and starting positions, from which r²SCAN relaxed it, with its middle held. A reconstruction may have been missed.", "The remaining notes are on the crystal's structure and ground state.", "The gap in r²SCAN is typically 20 to 30% too narrow, by our tests."], "values": {"surface_energy_J_per_m2": 0.6, "ionisation_energy_eV": 3.89, "electron_affinity_eV": 1.6, "ionisation_energy_hse06_eV": 4.15, "electron_affinity_hse06_eV": 1.51, "gap_at_face_eV": 1.88, "filled_surface_states_above_valence_top_eV": 0.13, "empty_surface_states_below_conduction_bottom_eV": 0.28, "tensile_surface_stress_averaged_over_directions_N_per_m": 0.0, "outer_atoms_move_out_from_slab_middle_A": {"P": -0.2}}, "structure": {"cell": {"a": 6.145, "b": 14.741, "c": 6.092}, "sites": [["K", "8j", 0.2265, 0.1741, 0], ["Li", "4a", 0, 0, 0.25], ["Al", "4b", 0.5, 0, 0.25], ["P", "8j", 0.2207, 0.4114, 0]], "relaxed_in": "r²SCAN", "starting_structure": "a calculated one from the Materials Project", "slab": {"atoms": 36, "thickness_A": 16.9, "surface_cell": {"a": 6.14, "b": 8.55, "gamma": 111.1}}}, "ground_state": {"method": "r²SCAN", "program": "dft", "energy_above_hull_meV_per_atom": 0, "magnetic_order": "none"}, "run_times": {"this_property": ["The learned potential PET-OMat, first guess at the structure, which DFT may not use (12 atoms): 10 s on 4 vCPUs (AMD EPYC).", "The learned potential PET-OMat, screening and relaxations of candidate slabs, 3 runs (at most 128 atoms): from 48 s (1 face) to 4.0 min (13 faces) on 16 vCPUs, summing to 5.8 min.", "r²SCAN relaxation in a fixed cell, 6 runs (cell with vacuum): from 7 s (24 atoms, 9 k-points, 4 steps) to 27 s (60 atoms, 4 k-points, 5 steps) on 16 vCPUs (AMD EPYC), summing to 91 s.", "r²SCAN single point, 7 runs: from 7 s (12 atoms, 54 k-points) to 30 s (36 atoms, 4 k-points, cell with vacuum) on 4 vCPUs (AMD EPYC), summing to 1.8 min.", "r²SCAN single point, 5 runs (cell with vacuum): from 11 s (36 atoms, 9 k-points) to 21 s (60 atoms, 9 k-points) on 16 vCPUs, summing to 75 s.", "r²SCAN single point with band energies, 3 runs (cell with vacuum): from 25 s (36 atoms, 16 k-points, bands at 16 k-points) to 47 s (60 atoms, 9 k-points, bands at 20 k-points) on 16 vCPUs (AMD EPYC), summing to 1.7 min.", "r²SCAN single point with band energies (12 atoms, 32 k-points, bands at 1 k-point): 8 s on 4 vCPUs (AMD EPYC).", "HSE06 single point with band energies (12 atoms, 32 k-points, bands at 8 k-points): 13 s on 16 vCPUs (AMD EPYC).", "HSE06 single point, 3 runs (4 k-points, cell with vacuum): from 17 s (24 atoms) to 36 s (36 atoms) on 16 vCPUs (AMD EPYC), summing to 74 s.", "Together these used 3.3 vCPU-hours.", "These runs were for 3 cuts of its faces together."]}}